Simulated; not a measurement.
{"material": "amorphous SiO₂/largely crystalline HfO₂ with an oxide layer of 75% Ac and 25% Pm", "family": "dipole layers between amorphous silica and largely crystalline hafnia", "design": {"dopant": "Ac", "codopant": "Pm", "share": 25}, "added_cations_1e14_per_cm2": {"Ac": 5.44, "Pm": 1.81}, "method": "Learned potentials made this structure. NEP89 quenched the two films, and PET-MAD relaxed them, and then, with every mass set to 25 u, melted the middle of the stack at 5000 K, held it at 3200 K for 4.5 ps, cooled it to 1400 K in 9 ps and then to 100 K, and relaxed it. r²SCAN in our DFT code at 500 eV (PAW, Γ point, dipole correction) then relaxed it for up to 12 steps, towards 0.12 eV/Å. Atoms tagged 0 stayed where the potentials put them, and those tagged 2 moved as one body. The undoped stacks' and crystalline oxides' values were calculated beforehand in our DFT code, with the same PAW files. A threshold shift is the vacuum step of a blank, which is the same stack with a layer of HfO₂, less this stack's. The learned potential is poor for open 4f shells, so it melted La in place of Pm, and only the DFT relaxation tells the two apart. There Pm is trivalent, with its 4f electrons held in the core, so their levels are left out of the gap.", "check_against_measurements": "This method missed its check: for six elements, differences between mean shifts were 0.32 V off, where 0.25 was allowed and predicting no change gives 0.44. That supports a large change's direction, and not its size. The other quantities are unchecked. No measured shift was compared for Ac. No measured shift was compared for Pm.", "limits": "There is no silicon channel, gate metal or fixed charge, and the layer was put at the interface by hand. The potentials have no explicit long-range electrostatics. PET-MAD's energies favour large dipoles more than r²SCAN's do, so it probably exaggerates differences between layers. The slab's free faces can set its gap. The melt's height is fixed by an assumed volume for each oxide, which the added thickness mostly repeats.", "note": "This is one small glass. Its step scatters from glass to glass by 0.6 to 1.2 V, depending on the layer, so only the mean of many is a prediction. A state's shares are as our DFT code divides it among the atoms, and another division would give other shares.", "caution": "Some of these results are doubtful; see the notes after them.", "zero_of_the_shifts": "The blank only adds HfO₂ to HfO₂, which should shift nothing, yet its vacuum step lies 0.26 ± 0.05 V from that of the stack with no layer, for an unknown cause. So the zero of these shifts is unsure by about that much, and those from the blank were mostly more negative than the measured ones.", "threshold_shift_of_all_cells_V": {"mean": -0.536, "standard_error": 0.059, "cells": 127, "mean_from_the_stack_with_no_layer": -0.267}, "r2SCAN": {"vacuum_step_hafnia_less_silica_eV": -0.476, "slab_gap_eV": 4.184, "highest_filled_state_shares": {"O": 0.94, "Si": 0.0, "Hf": 0.04, "Ac": 0.01, "Pm": 0.01}, "lowest_empty_state_shares": {"O": 0.62, "Si": 0.06, "Hf": 0.17, "Ac": 0.09, "Pm": 0.06}, "threshold_shift_V": -0.44, "largest_force_left_eV_per_angstrom": 0.504, "dopants": {"Ac": {"effective_coordination_number": 6.61, "oxygen_bond_angstrom": 2.552, "share_of_its_oxygens_on_Si": 0.45, "share_of_its_oxygens_on_Hf": 0.61}, "Pm": {"effective_coordination_number": 4.85, "oxygen_bond_angstrom": 2.365, "share_of_its_oxygens_on_Si": 0.33, "share_of_its_oxygens_on_Hf": 0.75}}, "Si_O_Si_bridges": 41, "oxygens_on_one_Si": 14, "O_O_bonds": 0}, "structure_from_the_learned_potentials": {"cell_angstrom": [10.5, 10.5, 30.0], "elements": "O O O O O O O O O O Si O O Si O Si O Si Si Si O O Si O Si Si O O O O O O O O O Si Si Si Si O O O O Si Si Si Si O O O O O O Si O Si Si Si O Si Si O O O Si O O O O O O O O O Hf O O Hf O O O O Hf Hf O Hf Hf O O O O O O O Hf Hf Hf O O O Hf O O O O Hf O O O O O Hf Hf O O O O Hf O O O Hf Hf O O Hf Hf O O O Hf O Hf O O Hf Hf O Hf O Hf O O O Ac Ac O O O O Pm Ac O Ac O O Ac O O Pm O Ac O O", "tags": "11111101011001100110110011000111111010000000110010101101010001010100000021221212222211112112111112211221111222121222221121212211222221111121221111111111111111111111", "positions_angstrom": [[3.739, 5.824, 10.44], [3.66, 2.126, 16.803], [9.545, 10.01, 11.007], [1.268, 0.62, 10.221], [1.741, 5.204, 12.199], [0.675, 2.884, 11.609], [4.453, 9.65, 6.877], [9.346, 8.109, 12.916], [8.537, 1.467, 6.428], [8.325, 7.086, 10.654], [4.175, 2.723, 12.536], [7.376, 3.233, 5.115], [0.946, 4.693, 7.117], [7.075, 8.437, 16.113], [5.74, 10.438, 10.589], [6.876, 3.673, 9.038], [5.668, 2.308, 6.64], [5.567, 9.13, 11.516], [1.671, 2.183, 10.509], [7.638, 4.477, 6.156], [7.514, 4.664, 10.127], [6.95, 2.118, 9.567], [7.037, 1.801, 5.9], [3.736, 7.984, 8.936], [0.329, 4.387, 12.206], [10.422, 10.314, 9.676], [4.227, 7.091, 6.529], [0.634, 2.072, 6.708], [2.06, 8.692, 7.01], [7.077, 8.878, 12.143], [3.557, 2.248, 14.069], [4.218, 4.343, 12.496], [8.966, 0.174, 13.579], [0.864, 9.71, 12.93], [7.419, 6.273, 13.037], [10.15, 5.696, 7.141], [7.998, 7.512, 12.187], [1.544, 3.213, 7.446], [5.978, 0.838, 9.287], [6.539, 0.26, 5.523], [0.088, 8.867, 8.842], [5.784, 6.479, 8.505], [7.687, 3.846, 7.654], [4.573, 2.698, 7.766], [4.384, 2.765, 15.454], [4.668, 6.891, 9.646], [0.469, 8.68, 7.26], [9.09, 5.178, 6.015], [5.385, 7.715, 10.82], [5.279, 3.87, 8.68], [6.331, 7.46, 17.167], [10.352, 9.984, 6.485], [3.141, 2.184, 11.354], [9.817, 9.71, 12.605], [9.738, 0.863, 8.615], [3.306, 5.628, 12.025], [5.798, 6.813, 6.898], [8.824, 5.66, 10.075], [4.536, 1.378, 8.722], [9.944, 0.983, 7.015], [3.575, 8.362, 7.347], [3.606, 6.82, 13.029], [6.461, 5.6, 6.069], [10.049, 4.552, 13.623], [6.073, 9.755, 6.74], [4.754, 4.307, 15.341], [9.519, 5.755, 8.634], [6.605, 8.215, 6.588], [3.15, 3.108, 7.105], [6.627, 10.364, 8.155], [1.504, 2.949, 9.034], [10.481, 7.232, 6.743], [4.759, 1.372, 23.068], [5.006, 8.09, 20.05], [1.257, 8.094, 24.457], [1.254, 9.348, 22.874], [0.44, 8.055, 17.543], [6.506, 5.509, 23.357], [7.453, 4.968, 16.056], [1.259, 6.622, 23.069], [6.505, 4.134, 24.827], [8.253, 9.35, 22.874], [10.006, 5.511, 23.357], [4.759, 2.842, 24.459], [7.688, 4.027, 18.756], [1.346, 4.245, 20.673], [9.518, 3.431, 17.898], [10.034, 5.349, 21.242], [8.256, 6.625, 23.067], [2.323, 8.332, 19.602], [2.918, 0.063, 21.223], [1.26, 4.096, 22.877], [8.342, 6.481, 19.074], [8.212, 9.609, 19.137], [2.046, 1.542, 18.095], [1.006, 9.597, 20.699], [5.184, 0.486, 17.201], [3.008, 1.694, 24.885], [3.006, 4.135, 24.835], [0.901, 0.132, 18.97], [8.287, 4.3, 20.743], [10.002, 1.696, 24.884], [3.009, 6.946, 24.885], [3.55, 10.447, 18.479], [1.551, 5.68, 19.292], [10.392, 6.752, 18.925], [0.512, 2.366, 17.16], [6.506, 9.386, 24.832], [8.257, 1.377, 23.059], [4.757, 6.624, 23.066], [4.184, 9.535, 16.2], [10.004, 0.26, 23.358], [4.631, 10.011, 20.355], [6.505, 6.943, 24.884], [10.007, 6.945, 24.883], [4.763, 9.349, 22.872], [4.754, 4.097, 22.876], [3.006, 0.26, 23.357], [3.166, 5.253, 21.138], [7.212, 2.612, 20.856], [1.256, 1.372, 23.074], [3.569, 6.669, 19.506], [4.758, 8.094, 24.457], [9.828, 0.306, 21.18], [3.007, 9.387, 24.826], [8.257, 2.844, 24.453], [8.04, 0.842, 20.104], [5.746, 0.865, 19.095], [8.257, 4.102, 22.871], [6.511, 1.693, 24.882], [8.256, 8.094, 24.458], [10.005, 4.137, 24.828], [6.509, 0.257, 23.356], [3.407, 7.085, 17.569], [8.668, 8.177, 15.995], [6.888, 5.629, 17.87], [2.408, 8.874, 17.438], [5.729, 2.298, 12.691], [1.257, 2.845, 24.461], [6.495, 10.381, 21.234], [3.008, 5.507, 23.362], [10.002, 9.387, 24.829], [2.063, 7.966, 15.399], [6.665, 5.396, 21.203], [7.589, 8.019, 20.809], [4.347, 6.854, 15.274], [9.89, 5.051, 11.082], [5.739, 1.819, 15.612], [6.943, 10.057, 16.512], [10.213, 8.076, 20.437], [5.012, 3.548, 20.513], [10.42, 6.697, 15.238], [4.651, 9.627, 12.738], [6.664, 0.222, 13.881], [2.456, 2.828, 19.681], [10.127, 3.401, 19.751], [9.612, 10.26, 17.177], [5.094, 5.307, 18.841], [10.067, 5.322, 17.29], [7.198, 4.318, 13.946], [8.577, 1.616, 18.281], [2.652, 10.09, 14.182], [6.286, 8.308, 14.724], [1.633, 0.028, 16.46]]}, "structure_after_r2SCAN": {"cell_angstrom": [10.5, 10.5, 30.0], "elements": "O O O O O O O O O O Si O O Si O Si O Si Si Si O O Si O Si Si O O O O O O O O O Si Si Si Si O O O O Si Si Si Si O O O O O O Si O Si Si Si O Si Si O O O Si O O O O O O O O O Hf O O Hf O O O O Hf Hf O Hf Hf O O O O O O O Hf Hf Hf O O O Hf O O O O Hf O O O O O Hf Hf O O O O Hf O O O Hf Hf O O Hf Hf O O O Hf O Hf O O Hf Hf O Hf O Hf O O O Ac Ac O O O O Pm Ac O Ac O O Ac O O Pm O Ac O O", "tags": "11111101011001100110110011000111111010000000110010101101010001010100000021221212222211112112111112211221111222121222221121212211222221111121221111111111111111111111", "positions_angstrom": [[3.544, 5.922, 10.327], [4.592, 2.79, 16.501], [9.852, 10.103, 11.05], [1.495, 0.537, 9.985], [1.726, 4.906, 12.024], [0.712, 2.551, 11.545], [4.453, 9.65, 6.877], [9.572, 8.188, 12.811], [8.537, 1.467, 6.428], [8.612, 6.987, 10.709], [4.406, 2.911, 12.226], [7.376, 3.233, 5.115], [0.946, 4.693, 7.117], [8.002, 8.969, 15.776], [5.678, 10.372, 10.534], [6.876, 3.673, 9.038], [5.668, 2.308, 6.64], [5.758, 9.023, 11.402], [1.782, 2.092, 10.414], [7.638, 4.477, 6.156], [7.485, 4.696, 10.102], [6.982, 2.099, 9.502], [7.037, 1.801, 5.9], [3.736, 7.984, 8.936], [0.341, 4.06, 12.081], [10.542, 10.326, 9.626], [4.227, 7.091, 6.529], [0.634, 2.072, 6.708], [2.06, 8.692, 7.01], [7.334, 8.932, 11.784], [4.048, 2.685, 13.888], [4.362, 4.494, 12.108], [9.303, 0.358, 13.513], [1.087, 9.603, 13.177], [7.424, 6.464, 12.995], [10.15, 5.696, 7.141], [8.193, 7.59, 12.16], [1.544, 3.213, 7.446], [5.978, 0.838, 9.287], [6.539, 0.26, 5.523], [0.088, 8.867, 8.842], [5.784, 6.479, 8.505], [7.687, 3.846, 7.654], [4.573, 2.698, 7.766], [5.084, 3.329, 15.046], [4.639, 6.865, 9.628], [0.469, 8.68, 7.26], [9.09, 5.178, 6.015], [5.448, 7.584, 10.81], [5.279, 3.87, 8.68], [7.299, 8.006, 16.864], [10.352, 9.984, 6.485], [3.222, 2.194, 11.274], [10.09, 9.779, 12.646], [9.738, 0.863, 8.615], [3.197, 5.6, 11.908], [5.798, 6.813, 6.898], [8.884, 5.55, 10.083], [4.536, 1.378, 8.722], [9.944, 0.983, 7.015], [3.575, 8.362, 7.347], [3.242, 6.73, 13.031], [6.461, 5.6, 6.069], [10.057, 4.109, 13.472], [6.073, 9.755, 6.74], [5.447, 4.855, 14.825], [9.519, 5.755, 8.634], [6.605, 8.215, 6.588], [3.15, 3.108, 7.105], [6.627, 10.364, 8.155], [1.504, 2.949, 9.034], [10.481, 7.232, 6.743], [5.792, 1.992, 22.534], [5.971, 8.729, 19.553], [2.29, 8.713, 23.924], [2.288, 9.967, 22.341], [1.389, 8.646, 17.087], [7.539, 6.128, 22.824], [8.418, 5.272, 15.846], [2.292, 7.242, 22.536], [7.538, 4.754, 24.294], [9.286, 9.969, 22.341], [11.04, 6.13, 22.824], [5.792, 3.461, 23.926], [8.577, 4.552, 18.351], [2.376, 4.86, 20.138], [10.393, 4.09, 17.322], [11.102, 5.986, 20.73], [9.29, 7.244, 22.534], [3.256, 8.878, 19.129], [3.916, 0.67, 20.702], [2.293, 4.716, 22.344], [9.349, 6.91, 18.732], [9.168, 10.274, 18.641], [2.932, 2.163, 17.645], [1.972, 10.161, 20.187], [6.101, 1.17, 16.748], [4.042, 2.314, 24.352], [4.04, 4.755, 24.302], [1.894, 0.655, 18.451], [9.321, 4.969, 20.217], [11.035, 2.315, 24.351], [4.042, 7.565, 24.352], [4.561, 10.951, 17.95], [2.592, 6.274, 18.736], [11.382, 7.298, 18.461], [1.46, 3.04, 16.7], [7.539, 10.005, 24.299], [9.29, 1.997, 22.525], [5.79, 7.244, 22.532], [5.121, 10.497, 15.41], [11.038, 0.879, 22.825], [5.63, 10.665, 19.857], [7.539, 7.563, 24.351], [11.04, 7.565, 24.35], [5.796, 9.968, 22.339], [5.787, 4.716, 22.343], [4.04, 0.879, 22.824], [4.168, 5.872, 20.633], [8.235, 3.245, 20.416], [2.289, 1.992, 22.541], [4.576, 7.285, 18.99], [5.792, 8.713, 23.924], [10.855, 0.948, 20.661], [4.04, 10.006, 24.293], [9.29, 3.463, 23.92], [9.052, 1.514, 19.608], [6.595, 1.678, 18.674], [9.29, 4.721, 22.338], [7.544, 2.312, 24.348], [9.289, 8.714, 23.925], [11.038, 4.757, 24.295], [7.542, 0.876, 22.823], [4.472, 7.806, 17.064], [9.588, 8.71, 15.683], [7.801, 6.173, 17.506], [3.298, 9.486, 17.007], [5.85, 2.288, 12.093], [2.29, 3.465, 23.928], [7.515, 11.018, 20.706], [4.041, 6.127, 22.828], [11.035, 10.006, 24.296], [3.026, 8.66, 15.041], [7.631, 5.999, 20.692], [8.568, 8.657, 20.285], [5.122, 7.393, 14.649], [9.884, 4.681, 10.943], [6.56, 2.524, 15.037], [7.773, 10.595, 16.124], [11.163, 8.681, 19.943], [6.096, 4.156, 20.022], [11.493, 7.358, 14.784], [4.963, 9.337, 12.748], [6.948, 0.502, 13.492], [3.422, 3.395, 19.226], [11.083, 4.116, 19.173], [10.469, 10.87, 16.606], [5.997, 5.82, 18.376], [11.046, 5.963, 16.817], [7.862, 4.485, 13.934], [9.524, 2.246, 17.762], [3.1, 10.688, 13.761], [7.201, 8.732, 14.405], [2.514, 0.669, 16.012]]}, "notes_on_the_results": {"known_limit": "Where our DFT code holds a lanthanide's 4f shell in the core, it uses pslibrary's PAW files with an added f projector. That projector was set by agreement with VASP, so a repeat in VASP isn't wholly independent. "}, "run_times": ["melt and quench of 2 cells with the learned potential PET-MAD, 64 runs (164 atoms): 2,032 to 6,404 s each on 4 vCPUs (AMD EPYC, Intel Xeon).", "r²SCAN relaxation in our DFT code, 127 runs (164 atoms): 385 to 2,608 s each on 16 vCPUs (AMD EPYC, Intel Xeon).", "HSE06 single point in our DFT code, 4 runs (164 atoms): 927 to 1,540 s each on 16 vCPUs (AMD EPYC)."]}